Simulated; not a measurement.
{"material": "amorphous SiO₂/largely crystalline HfO₂ with an oxide layer of 50% Be and 50% Ga", "family": "dipole layers between amorphous silica and largely crystalline hafnia", "design": {"dopant": "Be", "codopant": "Ga", "share": 50}, "added_cations_1e14_per_cm2": {"Be": 3.63, "Ga": 3.63}, "method": "Learned potentials made this structure. NEP89 quenched the two films, and PET-MAD relaxed them, and then, with every mass set to 25 u, melted the middle of the stack at 5000 K, held it at 3200 K for 4.5 ps, cooled it to 1400 K in 9 ps and then to 100 K, and relaxed it. r²SCAN at 500 eV (PAW, Γ point, dipole correction) then relaxed it for up to 12 steps, towards 0.12 eV/Å. Atoms tagged 0 stayed where the potentials put them, and those tagged 2 moved as one body. The undoped stacks' and crystalline oxides' values were calculated beforehand in the DFT code, with the same PAW files. A threshold shift is the vacuum step of a blank, which is the same stack with a layer of HfO₂, less this stack's.", "check_against_measurements": "This method missed its check: for six elements, differences between mean shifts were 0.32 V off, where 0.25 was allowed and predicting no change gives 0.44. That supports a large change's direction, and not its size. The other quantities are unchecked. No measured shift was compared for Be. No measured shift was compared for Ga.", "limits": "There is no silicon channel, gate metal or fixed charge, and the layer was put at the interface by hand. The potentials have no explicit long-range electrostatics. PET-MAD's energies favour large dipoles more than r²SCAN's do, so it probably exaggerates differences between layers. The slab's free faces can set its gap. The melt's height is fixed by an assumed volume for each oxide, which the added thickness mostly repeats.", "note": "This is one small glass. Its step scatters from glass to glass by 0.6 to 1.2 V, depending on the layer, so only the mean of many is a prediction. A state's shares are as the DFT code divides it among the atoms, and another division would give other shares.", "zero_of_the_shifts": "The blank only adds HfO₂ to HfO₂, which should shift nothing, yet its vacuum step lies 0.26 ± 0.05 V from that of the stack with no layer, for an unknown cause. So the zero of these shifts is unsure by about that much, and those from the blank were mostly more negative than the measured ones.", "threshold_shift_of_all_cells_V": {"mean": 0.03, "standard_error": 0.076, "cells": 126, "mean_from_the_stack_with_no_layer": 0.293}, "r2SCAN": {"vacuum_step_hafnia_less_silica_eV": -1.476, "slab_gap_eV": 4.057, "highest_filled_state_shares": {"O": 0.95, "Si": 0.0, "Hf": 0.05, "Be": 0.0, "Ga": 0.0}, "lowest_empty_state_shares": {"O": 0.45, "Si": 0.02, "Hf": 0.43, "Be": 0.01, "Ga": 0.09}, "threshold_shift_V": 0.11, "largest_force_left_eV_per_angstrom": 0.304, "dopants": {"Be": {"effective_coordination_number": 3.57, "oxygen_bond_angstrom": 1.62, "share_of_its_oxygens_on_Si": 0.31, "share_of_its_oxygens_on_Hf": 0.85}, "Ga": {"effective_coordination_number": 4.44, "oxygen_bond_angstrom": 1.892, "share_of_its_oxygens_on_Si": 0.28, "share_of_its_oxygens_on_Hf": 0.78}}, "Si_O_Si_bridges": 42, "oxygens_on_one_Si": 12, "O_O_bonds": 0}, "structure_from_the_learned_potentials": {"cell_angstrom": [10.5, 10.5, 28.0], "elements": "O O O O O Si Si O Si Si Si Si O O O O O O Si O O O Si O Si Si O Si Si O O O O O O Si O O O O Si O O O O Si Si Si O O O Si Si Si O O O O O O O Si O O O Si O O Si Si O O Hf O O O Hf Hf O O O O Hf O O Hf O O Hf O Hf O O O Hf O O O O O Hf Hf O O O O O O O Hf O O O O O O O Hf Hf Hf Hf O O O O O Hf O O Hf Hf O O Hf Hf O O Hf Hf O Hf Hf O O O O Be Ga O Be Be Be Ga O Ga O O O O O Ga O", "tags": "000111011101001011000011101100111010001100010100101011000010011110001111122112112121112111222211122221122222211211121122211122222212112112111221111111111111111111", "positions_angstrom": [[0.65, 7.372, 8.623], [7.923, 1.244, 8.851], [8.606, 9.774, 5.838], [0.81, 0.415, 14.117], [5.732, 8.124, 10.012], [9.028, 6.777, 11.46], [7.054, 9.508, 6.281], [5.979, 0.386, 14.934], [8.034, 2.824, 9.181], [5.411, 3.997, 10.49], [3.577, 5.791, 7.213], [6.523, 6.713, 9.888], [9.646, 9.429, 8.146], [1.666, 3.479, 5.286], [9.168, 7.927, 10.329], [0.365, 2.667, 7.384], [1.227, 3.837, 9.833], [5.445, 5.519, 9.929], [6.63, 6.561, 7.016], [2.725, 1.775, 6.908], [2.504, 6.864, 6.614], [7.392, 6.573, 8.461], [2.206, 0.412, 13.234], [2.008, 0.623, 11.625], [4.079, 8.618, 13.172], [6.426, 0.661, 8.589], [5.659, 0.302, 9.958], [10.456, 3.958, 10.836], [10.016, 9.482, 6.578], [9.395, 3.806, 5.514], [9.235, 3.163, 10.155], [9.989, 5.51, 11.12], [7.446, 6.369, 11.219], [0.58, 0.2, 6.395], [4.973, 9.507, 12.139], [1.262, 1.297, 7.398], [8.175, 3.65, 7.827], [7.003, 2.709, 5.587], [6.609, 3.148, 9.856], [3.984, 3.414, 9.967], [0.353, 3.848, 6.238], [1.536, 0.612, 8.826], [5.041, 6.431, 7.305], [3.394, 9.56, 9.988], [3.737, 4.37, 6.468], [7.473, 0.095, 15.542], [5.783, 1.675, 5.896], [3.136, 2.977, 5.902], [0.2, 3.236, 12.254], [4.432, 2.27, 5.169], [2.771, 9.444, 13.631], [7.929, 3.869, 6.24], [2.72, 4.486, 9.953], [1.972, 10.328, 10.195], [6.676, 9.743, 7.854], [6.801, 7.912, 6.111], [5.627, 1.62, 7.531], [6.175, 0.134, 5.455], [7.128, 9.05, 15.995], [0.434, 5.36, 6.854], [0.163, 8.031, 6.161], [10.287, 8.526, 9.345], [0.768, 9.279, 10.373], [3.353, 1.438, 13.734], [5.705, 4.021, 12.088], [0.928, 6.899, 7.067], [2.892, 5.455, 8.645], [7.207, 5.324, 6.129], [4.937, 9.455, 10.509], [10.262, 10.153, 15.096], [2.745, 5.102, 11.408], [10.234, 0.252, 16.631], [3.065, 2.808, 17.772], [1.484, 0.21, 20.818], [10.229, 8.315, 22.828], [6.821, 6.687, 19.169], [8.417, 0.052, 18.76], [3.232, 1.626, 21.301], [3.62, 7.302, 12.46], [4.602, 9.595, 16.855], [6.733, 0.257, 22.772], [10.123, 1.322, 19.065], [10.23, 6.875, 21.304], [4.694, 5.517, 14.219], [6.226, 3.207, 14.883], [8.449, 5.424, 18.597], [4.98, 7.99, 21.014], [5.026, 1.861, 17.176], [3.357, 8.043, 17.485], [0.104, 6.124, 15.986], [4.981, 9.463, 22.403], [8.492, 5.461, 20.818], [3.231, 0.257, 22.774], [8.478, 7.987, 21.016], [1.182, 10.297, 18.632], [6.723, 9.405, 18.616], [6.471, 4.29, 18.306], [6.727, 8.316, 22.831], [4.98, 2.741, 21.011], [6.732, 5.506, 22.773], [4.981, 4.212, 22.401], [1.833, 4.95, 16.034], [8.778, 3.52, 17.758], [10.234, 5.506, 22.778], [3.231, 5.508, 22.776], [3.232, 8.317, 22.828], [8.492, 0.21, 20.818], [1.483, 5.46, 20.819], [10.233, 0.255, 22.776], [10.405, 2.405, 17.116], [1.753, 1.289, 17.424], [8.481, 2.738, 21.016], [3.119, 9.647, 18.814], [9.86, 9.192, 18.913], [1.224, 3.791, 17.735], [1.48, 7.988, 21.017], [5.219, 6.986, 17.031], [6.581, 4.713, 13.708], [3.229, 6.877, 21.303], [6.728, 6.877, 21.304], [1.481, 9.462, 22.403], [2.46, 6.928, 16.033], [3.57, 1.636, 19.275], [0.268, 3.306, 15.405], [4.986, 0.214, 20.818], [10.233, 3.066, 22.825], [8.481, 9.461, 22.403], [6.729, 3.067, 22.827], [1.484, 2.738, 21.014], [1.483, 4.212, 22.403], [8.93, 6.754, 14.89], [3.233, 3.066, 22.827], [6.77, 1.434, 19.17], [5.007, 5.638, 18.686], [6.73, 1.628, 21.302], [10.061, 6.547, 19.104], [9.226, 7.284, 12.974], [8.484, 4.212, 22.402], [4.929, 0.197, 18.618], [6.904, 6.492, 14.697], [4.653, 2.056, 15.078], [10.232, 1.625, 21.301], [4.982, 5.462, 20.817], [8.242, 6.724, 17.03], [1.213, 8.361, 17.596], [4.926, 8.294, 14.559], [5.469, 9.403, 15.542], [6.927, 2.642, 17.705], [8.745, 0.065, 14.559], [10.483, 7.844, 18.466], [0.911, 7.551, 16.076], [5.366, 6.792, 14.929], [0.008, 4.098, 13.777], [3.582, 4.744, 17.695], [6.842, 7.865, 17.519], [7.78, 1.085, 16.848], [10.388, 8.519, 15.222], [3.148, 3.198, 15.766], [8.782, 4.858, 14.056], [1.708, 5.056, 14.019], [3.192, 5.652, 13.032], [3.495, 6.974, 19.138]]}, "structure_after_r2SCAN": {"cell_angstrom": [10.5, 10.5, 28.0], "elements": "O O O O O Si Si O Si Si Si Si O O O O O O Si O O O Si O Si Si O Si Si O O O O O O Si O O O O Si O O O O Si Si Si O O O Si Si Si O O O O O O O Si O O O Si O O Si Si O O Hf O O O Hf Hf O O O O Hf O O Hf O O Hf O Hf O O O Hf O O O O O Hf Hf O O O O O O O Hf O O O O O O O Hf Hf Hf Hf O O O O O Hf O O Hf Hf O O Hf Hf O O Hf Hf O Hf Hf O O O O Be Ga O Be Be Be Ga O Ga O O O O O Ga O", "tags": "000111011101001011000011101100111010001100010100101011000010011110001111122112112121112111222211122221122222211211121122211122222212112112111221111111111111111111", "positions_angstrom": [[0.65, 7.372, 8.623], [7.923, 1.244, 8.851], [8.606, 9.774, 5.838], [0.777, 1.004, 13.894], [5.704, 8.109, 10.037], [9.042, 6.903, 11.405], [7.054, 9.508, 6.281], [5.89, 1.063, 14.51], [8.039, 2.831, 9.195], [5.443, 3.974, 10.66], [3.577, 5.791, 7.213], [6.539, 6.723, 9.903], [9.646, 9.429, 8.146], [1.666, 3.479, 5.286], [9.072, 7.919, 10.162], [0.365, 2.667, 7.384], [1.313, 3.946, 9.961], [5.532, 5.48, 10.038], [6.63, 6.561, 7.016], [2.725, 1.775, 6.908], [2.504, 6.864, 6.614], [7.392, 6.573, 8.461], [2.2, 0.996, 13.086], [2.033, 0.722, 11.494], [3.882, 9.107, 13.182], [6.426, 0.661, 8.589], [5.611, 0.312, 9.914], [10.456, 4.022, 10.82], [10.016, 9.482, 6.578], [9.395, 3.806, 5.514], [9.31, 3.177, 10.085], [9.966, 5.585, 11.131], [7.443, 6.427, 11.304], [0.58, 0.2, 6.395], [4.871, 9.667, 12.031], [1.262, 1.297, 7.398], [8.175, 3.65, 7.827], [7.003, 2.709, 5.587], [6.677, 3.15, 10.025], [3.997, 3.453, 10.128], [0.353, 3.848, 6.238], [1.536, 0.612, 8.826], [5.041, 6.431, 7.305], [3.347, 9.503, 9.89], [3.737, 4.37, 6.468], [7.378, 0.764, 15.132], [5.783, 1.675, 5.896], [3.136, 2.977, 5.902], [0.153, 3.389, 12.278], [4.432, 2.27, 5.169], [2.958, 10.258, 13.836], [7.929, 3.869, 6.24], [2.802, 4.597, 10.016], [1.954, 10.309, 10.162], [6.676, 9.743, 7.854], [6.801, 7.912, 6.111], [5.627, 1.62, 7.531], [6.175, 0.134, 5.455], [7.057, 9.73, 15.631], [0.434, 5.36, 6.854], [0.163, 8.031, 6.161], [10.287, 8.534, 9.322], [0.731, 9.281, 10.383], [3.239, 2.215, 13.3], [5.645, 3.985, 12.308], [0.928, 6.899, 7.067], [2.892, 5.455, 8.645], [7.207, 5.324, 6.129], [4.878, 9.466, 10.435], [10.156, 10.792, 14.814], [2.987, 5.504, 11.296], [10.092, 0.911, 16.338], [3.038, 3.411, 17.324], [1.407, 0.922, 20.424], [10.151, 9.027, 22.435], [6.72, 7.367, 18.796], [8.333, 0.791, 18.358], [3.154, 2.338, 20.908], [2.969, 7.958, 12.628], [4.621, 10.219, 16.551], [6.655, 0.968, 22.379], [10.058, 2.022, 18.723], [10.152, 7.587, 20.911], [4.721, 6.085, 13.939], [6.372, 3.957, 15.051], [8.376, 6.112, 18.254], [4.902, 8.701, 20.621], [4.872, 2.454, 16.674], [3.292, 8.729, 17.118], [0.042, 6.771, 15.777], [4.903, 10.175, 22.01], [8.414, 6.173, 20.425], [3.153, 0.969, 22.381], [8.4, 8.699, 20.623], [1.114, 10.962, 18.277], [6.683, 10.094, 18.271], [6.399, 4.96, 17.888], [6.649, 9.027, 22.437], [4.903, 3.453, 20.618], [6.655, 6.218, 22.38], [4.903, 4.924, 22.008], [1.752, 5.596, 15.784], [8.729, 4.256, 17.37], [10.156, 6.218, 22.385], [3.153, 6.22, 22.382], [3.154, 9.029, 22.435], [8.414, 0.921, 20.425], [1.406, 6.172, 20.426], [10.155, 0.967, 22.382], [10.342, 3.084, 16.849], [1.682, 1.927, 17.043], [8.404, 3.45, 20.622], [3.052, 10.341, 18.43], [9.775, 9.896, 18.555], [1.197, 4.421, 17.451], [1.403, 8.7, 20.624], [5.19, 7.57, 16.634], [6.667, 5.269, 13.578], [3.152, 7.589, 20.91], [6.651, 7.588, 20.911], [1.404, 10.174, 22.01], [2.385, 7.572, 15.702], [3.533, 2.345, 18.883], [0.247, 3.953, 15.172], [4.908, 0.926, 20.424], [10.155, 3.777, 22.432], [8.404, 10.173, 22.01], [6.652, 3.779, 22.434], [1.406, 3.45, 20.621], [1.406, 4.923, 22.01], [8.925, 7.372, 14.693], [3.156, 3.778, 22.434], [6.686, 2.168, 18.718], [4.937, 6.265, 18.308], [6.652, 2.34, 20.909], [9.988, 7.249, 18.744], [9.346, 7.681, 12.762], [8.407, 4.924, 22.009], [4.9, 0.911, 18.229], [6.904, 7.057, 14.48], [4.631, 2.846, 14.557], [10.155, 2.337, 20.908], [4.904, 6.174, 20.424], [8.201, 7.465, 16.738], [1.145, 9.032, 17.249], [4.882, 8.776, 14.422], [5.428, 10.034, 15.219], [6.83, 3.411, 17.014], [8.679, 0.704, 14.183], [10.367, 8.55, 18.088], [0.856, 8.197, 15.787], [5.358, 7.323, 14.847], [-0.032, 4.638, 13.529], [3.498, 5.375, 17.335], [6.762, 8.559, 17.192], [7.677, 1.766, 16.42], [10.28, 9.155, 14.948], [3.142, 3.904, 15.326], [8.754, 5.396, 13.86], [1.566, 5.647, 13.761], [3.119, 6.199, 12.9], [3.453, 7.656, 18.738]]}, "run_times": ["melt and quench of 2 cells with the learned potential PET-MAD, 64 runs (162 atoms): 2,162 to 5,181 s each on 4 vCPUs (AMD EPYC, Intel Xeon).", "r²SCAN relaxation, 127 runs (162 atoms): 99 to 544 s each on 16 vCPUs (AMD EPYC, Intel Xeon).", "HSE06 single point, 4 runs (162 atoms): 390 to 727 s each on 16 vCPUs (AMD EPYC, Intel Xeon)."]}